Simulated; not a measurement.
{"formula": "Pb2CoTeO6", "space_group": "P-1", "property": "magnetic ground state among collinear orders", "method": {"name": "r²SCAN+U (U = 2.3 eV on Co)", "program": "dft", "known_error": "On oxides and halides with a U in our tests, it told rightly whether a magnet has a net moment or is an antiferromagnet in 158 of 184, missed measured ordered moments by 0.3 μB on average, and gave an order to 10 of 11 that really have none. Its competing phases and elements may have used any of our builds. Put on one zero, their energies agreed within 0.13 meV per atom in nine of ten, but about one magnetic run in fifty ended in another state."}, "notes": ["The moments are spins alone, and a site's is that within a sphere whose radius is about 0.4 of its atom's shortest bond.", "The values with spin–orbit coupling rest on a further run, with no atom moved and the spins started along c. All the others leave it out.", "In our tests on oxides, the gap in r²SCAN with a U missed measured ones by 0.5 eV on average, and was about as often too wide as too narrow.", "With a U, an order of the d orbitals can distort a crystal far more than it really does."], "caution": "Some of these results are doubtful; see the notes after them.", "values": {"magnetic_order": "antiferromagnetic", "kind_of_order_is_decided_in_this_method": true, "net_moment_μB_per_formula_unit": 0.0, "site_moments_μB": {"Co": [2.62, -2.62]}, "with_spin_orbit": {"sizes_of_spin_moments_μB": {"Co": 2.62}}, "without_it_on_the_same_k_points": {"sizes_of_spin_moments_μB": {"Co": 2.63}}, "list_of_orders": [{"order": "the ground state's order (spins opposed in all of the Co–Co pairs at 5.64 Å, 1/3 at 5.66 Å and all at 5.70 Å)", "energy_meV_per_magnetic_atom": -13.9}, {"order": "spins opposed in none of the Co–Co pairs at 5.64 Å, all at 5.66 Å and none at 5.70 Å", "energy_meV_per_magnetic_atom": -13.5}, {"order": "spins opposed in all of the Co–Co pairs at 5.64 Å, 2/3 at 5.66 Å and all at 5.70 Å", "energy_meV_per_magnetic_atom": -13.2}, {"order": "spins opposed in all of the Co–Co pairs at 5.64 Å, 2/3 at 5.66 Å and none at 5.70 Å", "energy_meV_per_magnetic_atom": -10.4}, {"order": "parallel spins", "energy_meV_per_magnetic_atom": 0}]}, "structure": {"cell": {"a": 5.638, "b": 5.659, "c": 5.66, "alpha": 60.42, "beta": 60.98, "gamma": 60.25}, "sites": [["Pb", "2i", 0.2463, 0.2514, 0.2583], ["Co", "1a", 0, 0, 0], ["Te", "1h", 0.5, 0.5, 0.5], ["O", "2i", 0.2222, 0.3011, 0.714], ["O", "2i", 0.2459, 0.7816, 0.6952], ["O", "2i", 0.3157, 0.7347, 0.2068]], "relaxed_in": "r²SCAN+U (U = 2.3 eV on Co)", "starting_structure": "a calculated one from the Materials Project"}, "ground_state": {"method": "r²SCAN+U", "program": "dft", "energy_above_hull_meV_per_atom": 27}, "notes_on_the_results": {"notes": ["By their coarse meshes of k-points, the list's energies can be several meV off.", "The crystal's relaxation began in space group C2/m with 10 atoms in the primitive cell, and didn't keep that symmetry.", "Spins are opposed in all of the Co–Co pairs at 5.64 Å and in 1/3 at 5.66 Å. The spins form alternating (110) layers, 4.0 Å apart.", "This is the lowest state found from nine collinear starts. The list's distances and energies, per Co, are from rougher runs with fewer k-points, on the structure relaxed from parallel spins. With the two compared states relaxed and with the full k-points, this state lies 14.1 meV per Co below parallel spins. The list leaves out further states, from −8.9 up.", "The electrons with a U may settle in several states, and this is the lowest that a search found in this cell. The orbitals with a U have less symmetry than the starting structure, and the atoms were free to follow."]}}